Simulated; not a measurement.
{"formula": "UB4", "space_group": "P4/mbm", "property": "relaxed structure and ground state", "method": {"name": "vdW-DF3-opt2", "program": "VASP 6.6.1", "in_general": "The crystal is relaxed with density functional theory in VASP, a plane-wave PAW code, using vdW-DF3-opt2, a nonlocal van der Waals functional, with spin. DFT starts from a learned potential's guess (PET-MAD or PET-OMat) where that lies near the starting structure, and from the starting structure too where the guess goes far. A few collinear magnetic orders are tried wherever a moment survives, and the relaxation keeps the starting symmetry unless such an order lowers it. All this is at 0 K, for perfectly ordered crystals, without zero-point energy, spin–orbit coupling or a Hubbard U. VASP gives the energies, forces and stresses, and our own optimiser moves the atoms and the cell, with the stress corrected for the finite cutoff.", "caveats": ["Spin–orbit coupling, which is left out, splits the 5f bands of uranium, and DFT can miss strong correlation in them, so the real states at the Fermi level may be quite different."]}, "notes": ["Uranium has no stable isotope, so this crystal is radioactive."], "values": {"volume_Å3_per_atom": 9.65, "density_g_per_cm3": 9.68, "formation_energy_eV_per_atom": -0.508, "band_gap_eV": 0.0, "magnetic_order": "none"}, "structure": {"cell": {"a": 7.003, "c": 3.936}, "sites": [["U", "4g", 0.1899, 0.6899, 0], ["B", "4e", 0, 0, 0.1998], ["B", "4h", 0.4131, 0.9131, 0.5], ["B", "8j", 0.0386, 0.1793, 0.5]], "relaxed_in": "vdW-DF3-opt2", "starting_structure": "a measured one from the Crystallography Open Database", "before_relaxation": {"space_group": "P4/mbm", "cell": {"a": 7.08, "c": 3.978}, "sites": [["U", "4g", 0.19, 0.69, 0], ["B", "4e", 0, 0, 0.213], ["B", "4h", 0.414, 0.914, 0.5], ["B", "8j", 0.042, 0.174, 0.5]]}}, "measured": ["Measured at an unlisted temperature: a = 7.080 Å and c = 3.978 Å (Blum and Bertaut, Acta Crystallographica, 1954; COD 1008113). The relaxed volume is 3.2% smaller. In the measured cell, the relaxed fractional coordinates put every atom within 0.06 Å of its measured place."], "notes_on_the_results": {"notes": ["Relaxed UB₄: space group P4/mbm, 20 atoms in the primitive cell, 9.65 Å³ per atom, 9.68 g/cm³", "Neighbours: U has 18 B at 2.67 to 2.96 Å and 5 U (4 at 3.60 and 1 at 3.76 Å). B1 has 5 B (1 at 1.57 and 4 at 1.75 Å) and 4 U at 2.67 Å. B2 has 3 B (2 at 1.67 and 1 at 1.72 Å) and 6 U (4 at 2.85 and 2 at 2.96 Å). B3 has 5 B (1 at 1.67, 2 at 1.75 and 2 at 1.82 Å) and 4 U (2 at 2.70 and 2 at 2.74 Å).", "Formation energy: −0.508 eV per atom, from α-U (space group Cmcm) and α-rhombohedral B (space group R-3m).", "Magnetism: no moments survive from a start with parallel spins.", "Band gap (vdW-DF3-opt2): none, so it is a metal. The density of states at the Fermi level, averaged over about 0.1 eV, is 0.70 per eV per atom. Spin–orbit coupling, which is left out, splits the 5f bands of uranium, and DFT can miss strong correlation in them, so the real states at the Fermi level may be quite different."]}, "run_times": {"this_calculation": ["VASP, vdW-DF3-opt2 single point, 2 runs (20 atoms): 69 s (24 k-points, spin-polarised, light settings) and 77 s (224 k-points) on 32 vCPUs.", "The learned potential PET-OMat, finite-difference Hessian to precondition DFT's relaxation (20 atoms): 12 s on 4 vCPUs (Intel Xeon).", "VASP, vdW-DF3-opt2 relaxation (20 atoms, 90 k-points, 3 steps): 96 s on 32 vCPUs (AMD EPYC).", "VASP, vdW-DF3-opt2 single point with band energies (20 atoms, 224 k-points, bands at 74 k-points): 91 s on 32 vCPUs (AMD EPYC).", "Together these used 3.0 vCPU-hours."]}}